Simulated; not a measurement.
{"material": "Re on CdS(000-1)", "family": "semiconductors under one contact", "design": {"semiconductor": "CdS", "face": "(000-1)", "contact": "Re"}, "name": "Re on CdS(000-1)", "semiconductor": "CdS", "semiconductor_face": "(000-1)", "contact": "Re", "contact_structure": "hcp", "contact_space_group": "P6_3/mmc", "spin": "none, so any magnetic order is left out", "terminating_element": null, "segregated_element": null, "method": "Periodic cells of alternating semiconductor and contact, each with two interfaces and its own orientation of the contact, which takes the strain. The learned potential PET-MAD chose each cell's endings and arrangement. Our DFT code then relaxed all but the semiconductor's middle in r²SCAN (PAW, 480 eV). A barrier joins r²SCAN's Fermi level to the bulk's HSE06 band edges through the electrostatic potential in that middle, with spin–orbit coupling in the valence edge. It is the named face's, and the interface energy is the mean of that face's and the opposite one's. The interface energy is against the bulk semiconductor and the strained contact, whose strain energy is the learned potential's, at the chemical potentials given, which are in the middle of any range that is left free, and against the pure element for any added atoms. That with no reservoir has each cell at the potentials that favour it least, of those that the two crystals allow. A relaxation has settled once its forces are under 0.12 eV/Å and the next step promises under 0.03 eV, or once they are under 0.35 eV/Å and two steps have gained under 0.03 eV.", "check_against_measurements": {"summary": "The calculated electron barriers were compared with 84 published values, for cleanly laid metals and a few silicides on 16 semiconductors, and their difference between two semiconductors under one contact was 0.42 eV off (root mean square), or 0.38 eV without two partly finished cases. Diamond, SiC, GaN and ZnO were then set aside, as their barriers had been 0.6 to 1.2 eV off in separate checks of changing the contact, and on the other eleven it was 0.30 eV off, against 0.58 eV for predicting none, with barriers that were 0.16 eV too low on average, and nearly 0.4 eV on ZnS, ZnTe and CdTe. The difference between two contacts on one III–V crystal was worse than predicting none, and so was that between two nitrides or other such compounds on Si or Ge. On Ge, counting a later comparison, six of the seven contacts that were calculated under 0.35 eV measure 0.49 to 0.60. The ordered alloys, InAs, GaSb, AlSb, AlP, BP, BAs, BeTe, CdSe, the polar faces of CdS, compound contacts on any of these but Si and Ge, hole barriers, interface energies and the effect of changing the face are unchecked.", "properties": {"electron barrier": {"bar": "missed, with an error in a change of 0.42 eV, against a bar of 0.40 and 1.50 for predicting no change, once two partly finished cases are counted", "least_change_taken_as_resolved": "0.45 eV"}}, "failed": {"a barrier's change between two contacts on one III–V crystal": "an error in a change of 0.22 eV, against a bar of 0.40 and 0.17 for predicting no change", "a barrier's change between two nitrides or other such compounds on Si or Ge": "an error in a change of 0.36 eV, against a bar of 0.40 and 0.26 for predicting no change"}}, "notes": ["on this polar face the barrier is rough, as the potential's slope in the semiconductor's middle is followed in a straight line to the face", "every interface is clean and at 0 K; the search lets the outer 3 to 4 Å of each crystal mix, which for a reactive metal can take up most or all of the contact, as that may be only 11 Å thick", "the search is short and can miss the lowest arrangement, and the barriers have no image lowering or band bending", "the k-mesh is shifted to leave out the zone's centre, so states at a band's very edge aren't sampled; a negative barrier means that the Fermi level lies in the band, and its size is rough", "VASP supplied the band edges' small steps from the k-mesh to the true extrema, and the spin–orbit shift", "the search could add or remove outer atoms, so the element that meets the contact needn't be the one that usually ends this face"], "caution": "Some of these results are doubtful; see the notes after them.", "electron_barrier_eV": 1.01, "hole_barrier_eV": 1.16, "hse06_band_gap_eV": 2.16, "interface_energy_J_per_m2": 1.0, "interface_energy_with_no_reservoir_J_per_m2": 1.74, "values_are": "means over the cells", "cells_without_a_result": 0, "barrier_standard_error_eV": 0.57, "barrier_standard_error_is": "from these cells' scatter", "chemical_potentials_against_the_elements_eV": {"Cd": -0.81, "S": -0.81, "Re": 0.0}, "cells": [{"contact_face": "(0001)", "contact_strains_percent": [0.8, 0.8], "area_angstrom2": 60.2, "formula": "Cd27Re63S34", "electron_barrier_eV": 0.66, "hole_barrier_eV": 1.51, "interface_energy_J_per_m2": 0.96, "rough_electron_barrier_at_the_opposite_face_eV": -0.52, "k_mesh": [4, 4, 1], "largest_force_eV_per_angstrom": 0.082, "relaxation_settled": true, "thickest_mixed_layer_angstrom": 0.0, "contact_atoms": 63, "contact_atoms_over_3.6_angstrom_from_the_semiconductors": 45, "structure_from_the_learned_potential": {"lattice_angstrom": [[8.341, 0.0, 0.0], [4.17, 7.223, 0.0], [-1.089, -3.0, 40.171]], "species": ["Re", "Re", "Re", "Re", "Re", "Re", "Re", "Re", "Re", "Re", "Re", "Re", "Re", "Re", "Re", "Re", "Re", "Re", "S", "S", "S", "S", "S", "S", "Cd", "Cd", "Cd", "Cd", "S", "S", "S", "S", "Cd", "Cd", "Cd", "Cd", "S", "S", "S", "S", "Cd", "Cd", "Cd", "Cd", "S", "S", "S", "S", "Cd", "Cd", "Cd", "Cd", "S", "S", "S", "S", "Cd", "Cd", "Cd", "Cd", "S", "S", "S", "S", "Cd", "Cd", "Cd", "Cd", "S", "S", "S", "S", "Cd", "Cd", "Cd", "S", "S", "S", "S", "Re", "Re", "Re", "Re", "Re", "Re", "Re", "Re", "Re", "Re", "Re", "Re", "Re", "Re", "Re", "Re", "Re", "Re", "Re", "Re", "Re", "Re", "Re", "Re", "Re", "Re", "Re", "Re", "Re", "Re", "Re", "Re", "Re", "Re", "Re", "Re", "Re", "Re", "Re", "Re", "Re", "Re", "Re", "Re", "Re"], "cartesian_positions_angstrom": [[6.265, 1.151, -15.422], [9.034, 5.986, -15.334], [3.494, 5.985, -15.336], [7.665, 3.603, -15.32], [4.865, 3.602, -15.32], [2.095, 3.587, -15.299], [0.722, 1.172, -15.274], [3.468, 1.171, -15.274], [6.265, 6.001, -15.236], [6.271, 2.764, -13.3], [9.019, 2.804, -13.153], [3.514, 2.802, -13.153], [7.61, 0.395, -13.149], [4.928, 0.394, -13.149], [2.1, 0.368, -13.079], [7.571, 5.136, -13.071], [4.967, 5.13, -13.074], [10.437, 5.216, -13.072], [2.098, 3.583, -11.452], [3.634, 1.23, -11.436], [8.907, 1.228, -11.436], [3.582, 6.017, -11.439], [8.96, 6.02, -11.436], [6.268, 4.088, -11.349], [8.336, 0.021, -8.924], [4.187, 0.023, -8.926], [6.266, 3.664, -8.797], [2.095, 3.608, -8.784], [6.263, 1.231, -8.136], [2.092, 1.186, -8.071], [8.365, 4.849, -8.058], [4.166, 4.847, -8.057], [6.256, 1.204, -5.5], [8.341, 4.816, -5.5], [2.085, 1.204, -5.5], [4.17, 4.816, -5.5], [0.0, 0.0, -4.666], [10.426, 3.612, -4.666], [8.341, 7.223, -4.666], [6.256, 3.612, -4.666], [0.0, 0.0, -2.112], [10.426, 3.612, -2.112], [8.341, 7.223, -2.112], [6.256, 3.612, -2.112], [6.256, 1.204, -1.277], [8.341, 4.816, -1.277], [2.085, 1.204, -1.277], [4.17, 4.816, -1.277], [6.256, 1.204, 1.277], [8.341, 4.816, 1.277], [2.085, 1.204, 1.277], [4.17, 4.816, 1.277], [0.0, 0.0, 2.112], [10.426, 3.612, 2.112], [8.341, 7.223, 2.112], [6.256, 3.612, 2.112], [0.0, 0.0, 4.666], [10.426, 3.612, 4.666], [8.341, 7.223, 4.666], [6.256, 3.612, 4.666], [6.256, 1.204, 5.5], [8.341, 4.816, 5.5], [2.085, 1.204, 5.5], [4.17, 4.816, 5.5], [1.904, 1.104, 7.993], [6.308, 1.151, 8.049], [4.151, 4.892, 8.05], [8.33, 4.812, 8.064], [2.081, 3.544, 8.816], [4.105, 0.035, 8.816], [12.455, 7.193, 8.978], [6.248, 3.609, 8.955], [2.542, 3.07, 11.194], [3.925, 0.663, 11.196], [6.528, 3.766, 11.388], [6.519, 0.817, 11.982], [3.969, 5.236, 11.986], [9.117, 5.261, 12.003], [1.205, 0.7, 12.034], [12.137, 7.009, 13.57], [9.3, 7.017, 13.672], [10.722, 4.547, 13.676], [5.208, 4.582, 13.842], [6.568, 2.22, 13.844], [3.782, 2.188, 13.839], [7.902, 4.566, 13.854], [6.586, 7.0, 13.863], [9.352, 2.208, 13.867], [6.565, 0.555, 15.903], [3.761, 5.412, 15.905], [3.798, 0.581, 15.925], [0.987, 0.572, 15.923], [2.401, 3.001, 15.929], [9.358, 5.406, 15.93], [5.16, 2.981, 15.953], [6.556, 5.401, 15.998], [7.952, 2.979, 16.0], [5.154, 4.597, 18.176], [3.778, 2.183, 18.199], [6.561, 7.016, 18.188], [10.734, 4.598, 18.176], [9.354, 2.177, 18.189], [12.122, 7.001, 18.172], [7.964, 4.602, 18.2], [6.556, 2.169, 18.18], [9.347, 7.001, 18.173], [6.553, 5.398, 20.392], [5.174, 2.994, 20.392], [3.778, 0.578, 20.4], [3.786, 5.401, 20.405], [2.389, 2.987, 20.394], [0.999, 0.579, 20.409], [9.347, 5.395, 20.424], [7.953, 2.981, 20.388], [6.57, 0.577, 20.409], [5.176, 4.589, 22.639], [3.798, 2.194, 22.616], [6.563, 6.995, 22.637], [10.757, 4.586, 22.615], [9.345, 2.19, 22.648], [12.128, 6.995, 22.638], [7.934, 4.587, 22.608], [6.552, 2.195, 22.616], [9.345, 7.011, 22.603]]}, "structure_relaxed_in_r2scan": {"lattice_angstrom": [[8.341, 0.0, 0.0], [4.17, 7.223, 0.0], [-1.084, -3.003, 40.21]], "species": ["Re", "Re", "Re", "Re", "Re", "Re", "Re", "Re", "Re", "Re", "Re", "Re", "Re", "Re", "Re", "Re", "Re", "Re", "S", "S", "S", "S", "S", "S", "Cd", "Cd", "Cd", "Cd", "S", "S", "S", "S", "Cd", "Cd", "Cd", "Cd", "S", "S", "S", "S", "Cd", "Cd", "Cd", "Cd", "S", "S", "S", "S", "Cd", "Cd", "Cd", "Cd", "S", "S", "S", "S", "Cd", "Cd", "Cd", "Cd", "S", "S", "S", "S", "Cd", "Cd", "Cd", "Cd", "S", "S", "S", "S", "Cd", "Cd", "Cd", "S", "S", "S", "S", "Re", "Re", "Re", "Re", "Re", "Re", "Re", "Re", "Re", "Re", "Re", "Re", "Re", "Re", "Re", "Re", "Re", "Re", "Re", "Re", "Re", "Re", "Re", "Re", "Re", "Re", "Re", "Re", "Re", "Re", "Re", "Re", "Re", "Re", "Re", "Re", "Re", "Re", "Re", "Re", "Re", "Re", "Re", "Re", "Re"], "cartesian_positions_angstrom": [[6.257, 1.171, -15.47], [9.001, 5.987, -15.322], [3.493, 5.982, -15.314], [7.655, 3.585, -15.307], [4.853, 3.59, -15.313], [2.08, 3.579, -15.365], [0.729, 1.165, -15.264], [3.444, 1.175, -15.286], [6.247, 6.006, -15.314], [6.262, 2.759, -13.295], [9.007, 2.798, -13.162], [3.507, 2.8, -13.169], [7.591, 0.413, -13.169], [4.926, 0.407, -13.174], [2.096, 0.342, -13.051], [7.573, 5.166, -13.101], [4.948, 5.146, -13.093], [10.43, 5.193, -13.075], [2.083, 3.568, -11.468], [3.667, 1.26, -11.439], [8.86, 1.25, -11.438], [3.559, 6.029, -11.478], [8.958, 6.03, -11.474], [6.265, 4.093, -11.378], [8.339, 0.027, -8.944], [4.199, 0.033, -8.943], [6.273, 3.662, -8.829], [2.1, 3.604, -8.805], [6.269, 1.236, -8.105], [2.096, 1.182, -8.056], [8.371, 4.852, -8.05], [4.168, 4.848, -8.05], [6.256, 1.204, -5.5], [8.341, 4.816, -5.5], [2.085, 1.204, -5.5], [4.17, 4.816, -5.5], [0.0, 0.0, -4.666], [10.426, 3.612, -4.666], [8.341, 7.223, -4.666], [6.256, 3.612, -4.666], [0.0, 0.0, -2.112], [10.426, 3.612, -2.112], [8.341, 7.223, -2.112], [6.256, 3.612, -2.112], [6.256, 1.204, -1.277], [8.341, 4.816, -1.277], [2.085, 1.204, -1.277], [4.17, 4.816, -1.277], [6.256, 1.204, 1.277], [8.341, 4.816, 1.277], [2.085, 1.204, 1.277], [4.17, 4.816, 1.277], [0.0, 0.0, 2.112], [10.426, 3.612, 2.112], [8.341, 7.223, 2.112], [6.256, 3.612, 2.112], [0.0, 0.0, 4.666], [10.426, 3.612, 4.666], [8.341, 7.223, 4.666], [6.256, 3.612, 4.666], [6.256, 1.204, 5.5], [8.341, 4.816, 5.5], [2.085, 1.204, 5.5], [4.17, 4.816, 5.5], [1.935, 1.118, 8.017], [6.312, 1.163, 8.073], [4.162, 4.887, 8.072], [8.327, 4.809, 8.084], [2.084, 3.558, 8.808], [4.122, 0.028, 8.81], [12.47, 7.201, 8.971], [6.252, 3.611, 8.975], [2.548, 3.081, 11.215], [3.938, 0.665, 11.217], [6.498, 3.756, 11.448], [6.53, 0.814, 12.03], [3.972, 5.254, 12.031], [9.117, 5.263, 12.04], [1.207, 0.7, 12.078], [12.154, 7.022, 13.604], [9.293, 7.035, 13.722], [10.742, 4.534, 13.718], [5.209, 4.569, 13.893], [6.561, 2.231, 13.889], [3.79, 2.191, 13.84], [7.91, 4.568, 13.898], [6.617, 6.999, 13.874], [9.37, 2.233, 13.873], [6.564, 0.569, 15.911], [3.774, 5.406, 15.914], [3.793, 0.602, 15.953], [1.004, 0.582, 15.893], [2.414, 2.984, 15.947], [9.369, 5.408, 15.905], [5.148, 2.97, 15.968], [6.558, 5.422, 16.01], [7.972, 2.976, 16.012], [5.16, 4.591, 18.221], [3.774, 2.184, 18.25], [6.546, 7.015, 18.223], [10.731, 4.593, 18.221], [9.349, 2.167, 18.224], [12.125, 7.005, 18.23], [7.954, 4.594, 18.25], [6.559, 2.166, 18.219], [9.338, 6.988, 18.206], [6.572, 5.411, 20.404], [5.195, 2.994, 20.458], [3.798, 0.579, 20.39], [3.787, 5.402, 20.398], [2.387, 2.995, 20.399], [1.01, 0.583, 20.446], [9.354, 5.395, 20.462], [7.966, 2.99, 20.393], [6.57, 0.574, 20.402], [5.161, 4.59, 22.685], [3.775, 2.185, 22.65], [6.551, 6.987, 22.666], [10.747, 4.582, 22.642], [9.325, 2.18, 22.67], [12.104, 6.983, 22.655], [7.915, 4.576, 22.632], [6.546, 2.185, 22.665], [9.332, 7.004, 22.627]]}}, {"contact_face": "(0001)", "contact_strains_percent": [-1.0, -1.0], "area_angstrom2": 45.2, "formula": "Cd19Re42S25", "electron_barrier_eV": 2.13, "hole_barrier_eV": 0.04, "interface_energy_J_per_m2": 1.0, "rough_electron_barrier_at_the_opposite_face_eV": -0.41, "k_mesh": [4, 4, 1], "largest_force_eV_per_angstrom": 0.016, "relaxation_settled": true, "thickest_mixed_layer_angstrom": 0.0, "contact_atoms": 42, "contact_atoms_over_3.6_angstrom_from_the_semiconductors": 28, "structure_from_the_learned_potential": {"lattice_angstrom": [[6.256, 3.612, 0.0], [-6.256, 3.612, 0.0], [-3.116, 1.256, 37.927]], "species": ["Re", "Re", "Re", "Re", "Re", "Re", "Re", "Re", "Re", "Re", "Re", "Re", "Re", "Re", "S", "S", "S", "S", "Cd", "Cd", "Cd", "S", "S", "S", "Cd", "Cd", "Cd", "S", "S", "S", "Cd", "Cd", "Cd", "S", "S", "S", "Cd", "Cd", "Cd", "S", "S", "S", "Cd", "Cd", "Cd", "S", "S", "S", "Cd", "Cd", "Cd", "S", "S", "S", "Cd", "S", "S", "S", "Re", "Re", "Re", "Re", "Re", "Re", "Re", "Re", "Re", "Re", "Re", "Re", "Re", "Re", "Re", "Re", "Re", "Re", "Re", "Re", "Re", "Re", "Re", "Re", "Re", "Re", "Re", "Re"], "cartesian_positions_angstrom": [[3.416, 3.902, -15.441], [-1.016, 2.378, -15.418], [-1.893, 4.918, -15.424], [1.622, 1.814, -15.404], [-3.718, 2.858, -15.409], [-0.123, 6.962, -15.399], [0.769, 4.416, -15.221], [-1.335, 0.84, -13.386], [3.119, 2.34, -13.382], [-2.191, 3.396, -13.164], [-4.922, 3.896, -13.139], [-0.525, 5.454, -13.074], [2.325, 4.85, -13.062], [0.491, 2.895, -13.048], [5.896, 3.597, -11.456], [-3.663, 2.893, -11.411], [2.2, 3.161, -11.382], [-0.799, 3.89, -11.342], [-2.112, 3.587, -8.915], [0.002, 7.201, -8.851], [2.062, 3.615, -8.806], [4.168, 4.81, -8.089], [-4.176, 4.793, -8.082], [-0.017, 4.81, -8.056], [-4.17, 4.816, -5.5], [-2.085, 1.204, -5.5], [0.0, 4.816, -5.5], [-2.085, 3.612, -4.666], [0.0, 0.0, -4.666], [2.085, 3.612, -4.666], [-2.085, 3.612, -2.112], [0.0, 0.0, -2.112], [2.085, 3.612, -2.112], [-4.17, 4.816, -1.277], [-2.085, 1.204, -1.277], [0.0, 4.816, -1.277], [-4.17, 4.816, 1.277], [-2.085, 1.204, 1.277], [0.0, 4.816, 1.277], [-2.085, 3.612, 2.112], [0.0, 0.0, 2.112], [2.085, 3.612, 2.112], [-2.085, 3.612, 4.666], [0.0, 0.0, 4.666], [2.085, 3.612, 4.666], [-4.17, 4.816, 5.5], [-2.085, 1.204, 5.5], [0.0, 4.816, 5.5], [1.946, 1.229, 8.066], [0.116, 4.827, 8.075], [4.143, 4.643, 8.102], [-2.092, 3.6, 8.804], [-0.018, 7.168, 8.927], [2.069, 3.557, 8.972], [-2.2, 4.179, 11.12], [4.182, 3.473, 11.715], [1.639, 5.536, 11.769], [0.903, 1.324, 11.793], [-4.113, 3.631, 13.365], [3.008, 4.596, 13.431], [-0.628, 0.565, 13.451], [-2.329, 5.678, 13.592], [0.296, 5.103, 13.624], [1.18, 2.606, 13.698], [-1.493, 3.106, 13.769], [1.813, 5.671, 15.725], [0.919, 1.004, 15.736], [-0.868, 6.197, 15.721], [2.719, 3.106, 15.757], [-1.763, 1.514, 15.775], [-2.692, 4.122, 15.82], [0.022, 3.612, 15.856], [-4.154, 3.594, 18.04], [-2.347, 5.673, 18.006], [1.229, 2.556, 18.024], [-1.476, 3.08, 18.037], [-0.569, 0.51, 18.024], [2.989, 4.637, 18.028], [0.324, 5.167, 18.035], [0.904, 1.016, 20.277], [2.714, 3.077, 20.272], [0.025, 3.593, 20.265], [-2.652, 4.142, 20.273], [-1.762, 1.538, 20.275], [1.818, 5.666, 20.296], [-0.891, 6.181, 20.286]]}, "structure_relaxed_in_r2scan": {"lattice_angstrom": [[6.256, 3.612, 0.0], [-6.256, 3.612, 0.0], [-3.096, 1.285, 37.982]], "species": ["Re", "Re", "Re", "Re", "Re", "Re", "Re", "Re", "Re", "Re", "Re", "Re", "Re", "Re", "S", "S", "S", "S", "Cd", "Cd", "Cd", "S", "S", "S", "Cd", "Cd", "Cd", "S", "S", "S", "Cd", "Cd", "Cd", "S", "S", "S", "Cd", "Cd", "Cd", "S", "S", "S", "Cd", "Cd", "Cd", "S", "S", "S", "Cd", "Cd", "Cd", "S", "S", "S", "Cd", "S", "S", "S", "Re", "Re", "Re", "Re", "Re", "Re", "Re", "Re", "Re", "Re", "Re", "Re", "Re", "Re", "Re", "Re", "Re", "Re", "Re", "Re", "Re", "Re", "Re", "Re", "Re", "Re", "Re", "Re"], "cartesian_positions_angstrom": [[3.342, 3.893, -15.471], [-1.072, 2.356, -15.441], [-1.98, 4.912, -15.443], [1.559, 1.805, -15.433], [-3.783, 2.849, -15.412], [-0.205, 6.937, -15.429], [0.702, 4.413, -15.225], [-1.395, 0.817, -13.434], [3.064, 2.316, -13.415], [-2.237, 3.374, -13.196], [-4.964, 3.902, -13.17], [-0.578, 5.43, -13.107], [2.263, 4.805, -13.116], [0.423, 2.849, -13.083], [5.838, 3.62, -11.467], [-3.728, 2.857, -11.456], [2.154, 3.134, -11.393], [-0.852, 3.866, -11.368], [-2.072, 3.598, -8.904], [0.038, 7.218, -8.874], [2.088, 3.628, -8.832], [4.196, 4.818, -8.093], [-4.138, 4.806, -8.085], [0.013, 4.827, -8.053], [-4.17, 4.816, -5.5], [-2.085, 1.204, -5.5], [0.0, 4.816, -5.5], [-2.085, 3.612, -4.666], [0.0, 0.0, -4.666], [2.085, 3.612, -4.666], [-2.085, 3.612, -2.112], [0.0, 0.0, -2.112], [2.085, 3.612, -2.112], [-4.17, 4.816, -1.277], [-2.085, 1.204, -1.277], [0.0, 4.816, -1.277], [-4.17, 4.816, 1.277], [-2.085, 1.204, 1.277], [0.0, 4.816, 1.277], [-2.085, 3.612, 2.112], [0.0, 0.0, 2.112], [2.085, 3.612, 2.112], [-2.085, 3.612, 4.666], [0.0, 0.0, 4.666], [2.085, 3.612, 4.666], [-4.17, 4.816, 5.5], [-2.085, 1.204, 5.5], [0.0, 4.816, 5.5], [1.964, 1.222, 8.056], [0.143, 4.815, 8.075], [4.158, 4.623, 8.094], [-2.074, 3.585, 8.78], [0.004, 7.159, 8.941], [2.092, 3.538, 8.997], [-2.284, 4.191, 11.09], [4.204, 3.466, 11.73], [1.672, 5.539, 11.775], [0.875, 1.368, 11.821], [-4.103, 3.639, 13.39], [3.038, 4.604, 13.47], [-0.622, 0.562, 13.51], [-2.352, 5.698, 13.615], [0.305, 5.115, 13.626], [1.183, 2.646, 13.711], [-1.483, 3.146, 13.733], [1.822, 5.693, 15.686], [0.935, 1.024, 15.697], [-0.849, 6.224, 15.743], [2.732, 3.122, 15.766], [-1.751, 1.554, 15.745], [-2.669, 4.137, 15.794], [0.032, 3.621, 15.852], [-4.188, 3.62, 18.071], [-2.386, 5.699, 18.048], [1.186, 2.591, 18.063], [-1.525, 3.113, 18.075], [-0.613, 0.546, 18.072], [2.955, 4.666, 18.095], [0.279, 5.198, 18.065], [0.874, 1.039, 20.252], [2.688, 3.117, 20.261], [0.022, 3.635, 20.244], [-2.672, 4.178, 20.23], [-1.784, 1.58, 20.289], [1.801, 5.715, 20.29], [-0.907, 6.21, 20.262]]}}, {"contact_face": "(0001)", "contact_strains_percent": [0.0, 0.0], "area_angstrom2": 105.4, "formula": "Cd48Re96S58", "electron_barrier_eV": 0.24, "hole_barrier_eV": 1.92, "interface_energy_J_per_m2": 1.03, "rough_electron_barrier_at_the_opposite_face_eV": -0.3, "k_mesh": [4, 4, 1], "largest_force_eV_per_angstrom": 0.025, "relaxation_settled": true, "thickest_mixed_layer_angstrom": 0.0, "contact_atoms": 96, "contact_atoms_over_3.6_angstrom_from_the_semiconductors": 64, "structure_from_the_learned_potential": {"lattice_angstrom": [[8.341, 7.223, 0.0], [-10.426, 3.612, 0.0], [-2.108, 2.914, 37.979]], "species": ["Re", "Re", "Re", "Re", "Re", "Re", "Re", "Re", "Re", "Re", "Re", "Re", "Re", "Re", "Re", "Re", "Re", "Re", "Re", "Re", "Re", "Re", "Re", "Re", "Re", "Re", "Re", "Re", "Re", "Re", "Re", "Re", "S", "S", "S", "S", "S", "S", "S", "S", "S", "Cd", "Cd", "Cd", "Cd", "Cd", "Cd", "Cd", "S", "S", "S", "S", "S", "S", "S", "Cd", "Cd", "Cd", "Cd", "Cd", "Cd", "Cd", "S", "S", "S", "S", "S", "S", "S", "Cd", "Cd", "Cd", "Cd", "Cd", "Cd", "Cd", "S", "S", "S", "S", "S", "S", "S", "Cd", "Cd", "Cd", "Cd", "Cd", "Cd", "Cd", "S", "S", "S", "S", "S", "S", "S", "Cd", "Cd", "Cd", "Cd", "Cd", "Cd", "Cd", "S", "S", "S", "S", "S", "S", "S", "Cd", "Cd", "Cd", "Cd", "Cd", "Cd", "Cd", "S", "S", "S", "S", "S", "S", "S", "Cd", "Cd", "Cd", "Cd", "Cd", "Cd", "S", "S", "S", "S", "S", "S", "S", "Re", "Re", "Re", "Re", "Re", "Re", "Re", "Re", "Re", "Re", "Re", "Re", "Re", "Re", "Re", "Re", "Re", "Re", "Re", "Re", "Re", "Re", "Re", "Re", "Re", "Re", "Re", "Re", "Re", "Re", "Re", "Re", "Re", "Re", "Re", "Re", "Re", "Re", "Re", "Re", "Re", "Re", "Re", "Re", "Re", "Re", "Re", "Re", "Re", "Re", "Re", "Re", "Re", "Re", "Re", "Re", "Re", "Re", "Re", "Re", "Re", "Re", "Re", "Re"], "cartesian_positions_angstrom": [[-0.122, 4.061, -15.437], [-0.605, 6.819, -15.431], [-3.256, 7.743, -15.418], [-2.718, 4.99, -15.384], [4.58, 5.024, -15.38], [1.997, 5.922, -15.377], [2.501, 3.178, -15.363], [-5.343, 5.86, -15.35], [0.408, 1.344, -15.323], [-2.207, 2.295, -15.298], [4.067, 7.71, -15.273], [-4.794, 3.184, -15.251], [-1.16, 9.501, -15.221], [1.45, 8.614, -15.217], [-7.406, 4.093, -15.198], [6.657, 6.8, -15.184], [0.402, 5.593, -13.371], [-2.154, 6.637, -13.364], [-4.8, 7.429, -13.347], [0.9, 2.921, -13.277], [3.005, 4.711, -13.292], [-1.604, 3.896, -13.124], [-4.284, 4.753, -13.102], [-1.073, 1.118, -13.094], [-3.781, 1.99, -13.074], [2.435, 7.335, -13.061], [-8.993, 3.687, -13.027], [-6.346, 3.004, -13.013], [5.061, 6.382, -13.024], [-6.854, 5.628, -13.023], [-0.068, 8.259, -12.986], [-2.782, 9.203, -12.943], [-2.579, 5.355, -11.479], [2.34, 3.375, -11.454], [-2.11, 2.413, -11.428], [3.987, 7.663, -11.364], [0.815, 6.7, -11.363], [-4.406, 8.523, -11.311], [8.185, 7.18, -11.299], [0.458, 9.752, -11.284], [-5.722, 4.542, -11.288], [-2.115, 3.674, -8.975], [2.083, 3.625, -8.884], [0.059, 7.223, -8.888], [-4.168, 7.27, -8.938], [4.198, 7.244, -8.787], [-6.258, 3.637, -8.816], [-2.1, 10.827, -8.692], [-0.012, 4.794, -8.114], [-2.038, 8.382, -8.093], [4.156, 4.834, -8.076], [-4.152, 4.881, -8.077], [-8.343, 4.841, -8.062], [2.105, 8.466, -8.054], [-2.087, 1.264, -8.04], [-8.341, 4.816, -5.5], [4.17, 4.816, -5.5], [-4.17, 4.816, -5.5], [-2.085, 8.427, -5.5], [-2.085, 1.204, -5.5], [0.0, 4.816, -5.5], [2.085, 8.427, -5.5], [-6.256, 3.612, -4.666], [-4.17, 7.223, -4.666], [-2.085, 3.612, -4.666], [0.0, 7.223, -4.666], [0.0, 0.0, -4.666], [2.085, 3.612, -4.666], [4.17, 7.223, -4.666], [-6.256, 3.612, -2.112], [-4.17, 7.223, -2.112], [-2.085, 3.612, -2.112], [0.0, 7.223, -2.112], [0.0, 0.0, -2.112], [2.085, 3.612, -2.112], [4.17, 7.223, -2.112], [-8.341, 4.816, -1.277], [4.17, 4.816, -1.277], [-4.17, 4.816, -1.277], [-2.085, 8.427, -1.277], [-2.085, 1.204, -1.277], [0.0, 4.816, -1.277], [2.085, 8.427, -1.277], [-8.341, 4.816, 1.277], [4.17, 4.816, 1.277], [-4.17, 4.816, 1.277], [-2.085, 8.427, 1.277], [-2.085, 1.204, 1.277], [0.0, 4.816, 1.277], [2.085, 8.427, 1.277], [-6.256, 3.612, 2.112], [-4.17, 7.223, 2.112], [-2.085, 3.612, 2.112], [0.0, 7.223, 2.112], [0.0, 0.0, 2.112], [2.085, 3.612, 2.112], [4.17, 7.223, 2.112], [-6.256, 3.612, 4.666], [-4.17, 7.223, 4.666], [-2.085, 3.612, 4.666], [0.0, 7.223, 4.666], [0.0, 0.0, 4.666], [2.085, 3.612, 4.666], [4.17, 7.223, 4.666], [-8.341, 4.816, 5.5], [4.17, 4.816, 5.5], [-4.17, 4.816, 5.5], [-2.085, 8.427, 5.5], [-2.085, 1.204, 5.5], [0.0, 4.816, 5.5], [2.085, 8.427, 5.5], [-4.325, 4.754, 7.984], [2.114, 8.539, 8.008], [4.168, 4.77, 8.01], [-8.249, 4.738, 8.019], [-2.173, 1.215, 8.053], [-0.022, 4.791, 8.063], [-2.04, 8.484, 8.073], [-4.122, 7.195, 8.837], [4.106, 7.16, 8.881], [0.061, 7.223, 8.879], [2.09, 3.557, 8.896], [-2.177, 3.644, 8.894], [-6.272, 3.597, 8.975], [-0.032, 0.109, 8.916], [3.509, 6.433, 11.21], [-3.799, 6.727, 11.229], [0.711, 7.243, 11.262], [-2.832, 4.019, 11.264], [0.02, 0.798, 11.287], [2.522, 3.701, 11.335], [-0.189, 4.609, 11.944], [-5.328, 2.146, 11.94], [-2.567, 1.364, 11.971], [-1.723, 8.322, 11.977], [-5.948, 5.2, 11.974], [5.993, 5.656, 11.982], [-8.074, 3.182, 11.975], [-6.395, 3.458, 13.572], [-2.752, 9.696, 13.673], [-3.756, 2.543, 13.665], [-4.262, 5.259, 13.67], [-0.126, 8.786, 13.672], [2.454, 7.864, 13.674], [5.058, 7.024, 13.697], [0.88, 3.396, 13.719], [2.995, 5.199, 13.804], [-9.028, 4.338, 13.799], [-1.132, 1.578, 13.827], [0.366, 6.056, 13.835], [-6.946, 6.163, 13.846], [-2.24, 6.976, 13.857], [-1.65, 4.312, 13.856], [-4.86, 7.904, 13.884], [-5.355, 2.203, 15.833], [-7.934, 3.091, 15.876], [-1.694, 8.524, 15.893], [1.429, 4.885, 15.902], [6.123, 5.826, 15.901], [3.517, 6.731, 15.897], [-5.863, 4.893, 15.904], [-2.758, 1.298, 15.907], [-0.137, 0.359, 15.923], [-0.645, 3.095, 15.929], [0.92, 7.632, 15.931], [-3.292, 4.001, 15.934], [-1.17, 5.798, 15.944], [-3.798, 6.689, 15.969], [4.018, 4.011, 15.969], [1.946, 2.185, 15.982], [0.396, 6.105, 18.173], [-2.217, 7.013, 18.172], [-1.713, 4.28, 18.198], [-4.829, 7.926, 18.172], [-4.318, 5.188, 18.202], [-3.798, 2.49, 18.146], [2.982, 5.215, 18.186], [-6.909, 6.088, 18.189], [-6.39, 3.391, 18.145], [2.482, 7.933, 18.163], [0.902, 3.39, 18.216], [-8.993, 4.288, 18.173], [-0.132, 8.829, 18.157], [-1.183, 1.587, 18.165], [-2.745, 9.72, 18.183], [5.076, 7.021, 18.172], [0.906, 7.608, 20.368], [-1.69, 8.508, 20.361], [-1.17, 5.778, 20.376], [6.118, 5.804, 20.388], [-3.798, 6.694, 20.362], [-3.27, 3.992, 20.452], [3.506, 6.7, 20.387], [4.027, 3.983, 20.391], [-5.877, 4.898, 20.454], [-5.334, 2.214, 20.417], [1.424, 4.878, 20.393], [1.952, 2.2, 20.463], [-7.948, 3.124, 20.416], [-0.646, 3.07, 20.46], [-0.115, 0.42, 20.407], [-2.737, 1.33, 20.403]]}, "structure_relaxed_in_r2scan": {"lattice_angstrom": [[8.341, 7.223, 0.0], [-10.426, 3.612, 0.0], [-2.101, 2.933, 38.029]], "species": ["Re", "Re", "Re", "Re", "Re", "Re", "Re", "Re", "Re", "Re", "Re", "Re", "Re", "Re", "Re", "Re", "Re", "Re", "Re", "Re", "Re", "Re", "Re", "Re", "Re", "Re", "Re", "Re", "Re", "Re", "Re", "Re", "S", "S", "S", "S", "S", "S", "S", "S", "S", "Cd", "Cd", "Cd", "Cd", "Cd", "Cd", "Cd", "S", "S", "S", "S", "S", "S", "S", "Cd", "Cd", "Cd", "Cd", "Cd", "Cd", "Cd", "S", "S", "S", "S", "S", "S", "S", "Cd", "Cd", "Cd", "Cd", "Cd", "Cd", "Cd", "S", "S", "S", "S", "S", "S", "S", "Cd", "Cd", "Cd", "Cd", "Cd", "Cd", "Cd", "S", "S", "S", "S", "S", "S", "S", "Cd", "Cd", "Cd", "Cd", "Cd", "Cd", "Cd", "S", "S", "S", "S", "S", "S", "S", "Cd", "Cd", "Cd", "Cd", "Cd", "Cd", "Cd", "S", "S", "S", "S", "S", "S", "S", "Cd", "Cd", "Cd", "Cd", "Cd", "Cd", "S", "S", "S", "S", "S", "S", "S", "Re", "Re", "Re", "Re", "Re", "Re", "Re", "Re", "Re", "Re", "Re", "Re", "Re", "Re", "Re", "Re", "Re", "Re", "Re", "Re", "Re", "Re", "Re", "Re", "Re", "Re", "Re", "Re", "Re", "Re", "Re", "Re", "Re", "Re", "Re", "Re", "Re", "Re", "Re", "Re", "Re", "Re", "Re", "Re", "Re", "Re", "Re", "Re", "Re", "Re", "Re", "Re", "Re", "Re", "Re", "Re", "Re", "Re", "Re", "Re", "Re", "Re", "Re", "Re"], "cartesian_positions_angstrom": [[-0.115, 4.062, -15.4], [-0.603, 6.801, -15.396], [-3.267, 7.737, -15.399], [-2.723, 4.988, -15.355], [4.562, 5.002, -15.354], [1.989, 5.899, -15.359], [2.492, 3.177, -15.315], [-5.339, 5.874, -15.326], [0.414, 1.354, -15.332], [-2.215, 2.288, -15.3], [4.071, 7.703, -15.278], [-4.797, 3.18, -15.28], [-1.177, 9.48, -15.25], [1.459, 8.613, -15.246], [-7.415, 4.094, -15.227], [6.638, 6.805, -15.206], [0.395, 5.573, -13.358], [-2.18, 6.62, -13.367], [-4.821, 7.408, -13.336], [0.921, 2.917, -13.267], [2.981, 4.698, -13.278], [-1.605, 3.854, -13.15], [-4.295, 4.714, -13.149], [-1.074, 1.098, -13.161], [-3.804, 1.978, -13.088], [2.423, 7.331, -13.068], [-9.026, 3.684, -13.103], [-6.372, 2.963, -13.085], [5.053, 6.356, -13.056], [-6.854, 5.629, -13.021], [-0.07, 8.253, -13.036], [-2.811, 9.201, -12.953], [-2.566, 5.323, -11.498], [2.352, 3.369, -11.401], [-2.112, 2.388, -11.454], [3.984, 7.656, -11.38], [0.778, 6.724, -11.366], [-4.403, 8.519, -11.297], [8.191, 7.196, -11.34], [0.438, 9.76, -11.347], [-5.719, 4.467, -11.322], [-2.121, 3.643, -9.02], [2.072, 3.616, -8.849], [0.072, 7.22, -8.904], [-4.163, 7.269, -8.972], [4.19, 7.225, -8.802], [-6.244, 3.661, -8.839], [-2.094, 10.802, -8.733], [-0.031, 4.79, -8.093], [-2.033, 8.37, -8.077], [4.16, 4.821, -8.052], [-4.138, 4.886, -8.064], [-8.348, 4.818, -8.044], [2.112, 8.483, -8.046], [-2.082, 1.236, -8.034], [-8.341, 4.816, -5.5], [4.17, 4.816, -5.5], [-4.17, 4.816, -5.5], [-2.085, 8.427, -5.5], [-2.085, 1.204, -5.5], [0.0, 4.816, -5.5], [2.085, 8.427, -5.5], [-6.256, 3.612, -4.666], [-4.17, 7.223, -4.666], [-2.085, 3.612, -4.666], [0.0, 7.223, -4.666], [0.0, 0.0, -4.666], [2.085, 3.612, -4.666], [4.17, 7.223, -4.666], [-6.256, 3.612, -2.112], [-4.17, 7.223, -2.112], [-2.085, 3.612, -2.112], [0.0, 7.223, -2.112], [0.0, 0.0, -2.112], [2.085, 3.612, -2.112], [4.17, 7.223, -2.112], [-8.341, 4.816, -1.277], [4.17, 4.816, -1.277], [-4.17, 4.816, -1.277], [-2.085, 8.427, -1.277], [-2.085, 1.204, -1.277], [0.0, 4.816, -1.277], [2.085, 8.427, -1.277], [-8.341, 4.816, 1.277], [4.17, 4.816, 1.277], [-4.17, 4.816, 1.277], [-2.085, 8.427, 1.277], [-2.085, 1.204, 1.277], [0.0, 4.816, 1.277], [2.085, 8.427, 1.277], [-6.256, 3.612, 2.112], [-4.17, 7.223, 2.112], [-2.085, 3.612, 2.112], [0.0, 7.223, 2.112], [0.0, 0.0, 2.112], [2.085, 3.612, 2.112], [4.17, 7.223, 2.112], [-6.256, 3.612, 4.666], [-4.17, 7.223, 4.666], [-2.085, 3.612, 4.666], [0.0, 7.223, 4.666], [0.0, 0.0, 4.666], [2.085, 3.612, 4.666], [4.17, 7.223, 4.666], [-8.341, 4.816, 5.5], [4.17, 4.816, 5.5], [-4.17, 4.816, 5.5], [-2.085, 8.427, 5.5], [-2.085, 1.204, 5.5], [0.0, 4.816, 5.5], [2.085, 8.427, 5.5], [-4.314, 4.762, 8.002], [2.127, 8.522, 8.027], [4.152, 4.78, 8.039], [-8.258, 4.724, 8.039], [-2.162, 1.22, 8.077], [-0.005, 4.793, 8.097], [-2.045, 8.477, 8.107], [-4.132, 7.189, 8.844], [4.12, 7.171, 8.88], [0.067, 7.232, 8.879], [2.09, 3.531, 8.874], [-2.174, 3.65, 8.894], [-6.265, 3.589, 8.967], [-0.031, 0.096, 8.92], [3.487, 6.406, 11.238], [-3.825, 6.744, 11.284], [0.739, 7.231, 11.302], [-2.859, 4.006, 11.302], [0.014, 0.743, 11.341], [2.482, 3.707, 11.375], [-0.19, 4.606, 11.966], [-5.332, 2.115, 11.992], [-2.541, 1.395, 12.027], [-1.706, 8.3, 12.013], [-5.928, 5.165, 12.011], [5.973, 5.675, 12.008], [-8.067, 3.176, 12.02], [-6.393, 3.449, 13.594], [-2.747, 9.71, 13.694], [-3.755, 2.54, 13.738], [-4.258, 5.256, 13.755], [-0.127, 8.778, 13.724], [2.461, 7.895, 13.812], [5.051, 7.013, 13.736], [0.874, 3.394, 13.783], [2.992, 5.218, 13.811], [-9.023, 4.344, 13.862], [-1.13, 1.591, 13.898], [0.384, 6.073, 13.852], [-6.936, 6.177, 13.872], [-2.251, 6.974, 13.883], [-1.659, 4.323, 13.892], [-4.864, 7.907, 13.896], [-5.36, 2.208, 15.879], [-7.943, 3.111, 15.895], [-1.705, 8.529, 15.885], [1.428, 4.903, 15.908], [6.121, 5.828, 15.869], [3.506, 6.73, 15.933], [-5.863, 4.916, 15.899], [-2.756, 1.297, 15.925], [-0.139, 0.359, 15.962], [-0.652, 3.114, 15.97], [0.903, 7.626, 15.963], [-3.284, 4.002, 15.968], [-1.166, 5.811, 15.961], [-3.802, 6.716, 15.99], [4.022, 4.031, 15.98], [1.949, 2.198, 15.991], [0.398, 6.116, 18.254], [-2.214, 7.023, 18.238], [-1.716, 4.304, 18.277], [-4.823, 7.947, 18.236], [-4.317, 5.209, 18.255], [-3.792, 2.507, 18.228], [2.986, 5.219, 18.266], [-6.9, 6.108, 18.244], [-6.386, 3.408, 18.268], [2.481, 7.938, 18.212], [0.91, 3.404, 18.281], [-8.992, 4.31, 18.239], [-0.13, 8.847, 18.23], [-1.174, 1.604, 18.242], [-2.739, 9.725, 18.249], [5.084, 7.027, 18.25], [0.91, 7.63, 20.385], [-1.694, 8.525, 20.37], [-1.176, 5.81, 20.42], [6.119, 5.826, 20.422], [-3.794, 6.71, 20.372], [-3.269, 4.014, 20.439], [3.505, 6.718, 20.392], [4.037, 4.01, 20.402], [-5.879, 4.911, 20.475], [-5.343, 2.214, 20.423], [1.418, 4.902, 20.419], [1.959, 2.211, 20.427], [-7.952, 3.13, 20.424], [-0.648, 3.099, 20.428], [-0.133, 0.413, 20.395], [-2.741, 1.327, 20.387]]}}], "notes_on_the_results": {"notes": ["in cells 1, 2 and 3 the two interfaces together are rich in the semiconductor's anions, as the search could choose among a face's endings and add atoms; a real contact with fewer to draw on could have another barrier", "at hole barriers under 0.36 eV the Fermi level is inside r²SCAN's own valence band, whose holes may hold the barrier up", "the search could add or remove atoms at the chemical potentials given, as if from a reservoir, and the interface energy includes what that gained; had the two crystals been their only source, with pure elements left over, the same cells would give 1.74 J/m², or less if those elements reacted in turn", "the calculated gap is 0.2 to 0.4 eV narrower than the measured one"]}, "run_times": ["structure search with the learned potential PET-MAD, 3 runs (86 to 202 atoms): 580 to 1,135 s each on 16 vCPUs (AMD EPYC).", "r²SCAN relaxation in our DFT code, 2 runs (86 to 124 atoms): 177 to 685 s each on 16 vCPUs (Intel Xeon).", "r²SCAN single point in our DFT code (124 atoms): 1,318 s on 16 vCPUs (Intel Xeon).", "r²SCAN single point in our DFT code (86 atoms): 98 s on 16 vCPUs (AMD EPYC).", "r²SCAN relaxation in our DFT code (202 atoms): 734 s on 60 vCPUs (Intel Xeon).", "r²SCAN single point in our DFT code (202 atoms): 533 s on 60 vCPUs (Intel Xeon)."]}